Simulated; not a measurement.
{"formula": "KNiPu2S4", "space_group": "Cmcm", "property": "orbital make-up of the electronic states", "method": {"name": "r²SCAN, with Löwdin's projections of the states", "program": "our DFT code", "known_error": "In our tests on 61 crystals, our DFT code and VASP agreed within 0.05 eV on a centre and 1 point on a share nine times in ten, but another choice of orbitals often changes a share by 10 to 60% of itself, and typically moves a centre by 0.1 eV, or by 0.3 for an early metal's d and 0.7 for a metal's p."}, "notes": ["Our DFT code projects the states on free atoms' orbitals, made orthogonal by Löwdin's method, and our own script averages over energy, so counts and shares are approximate.", "A shell's centre is the mean energy of the middle 80% of its filled states, over all its element's atoms, and its marks are the means around their 10% and 90% points. Its count includes its share of the bonds, so a formally empty shell has one too.", "Energies are from the Fermi level, and states are counted down to −12 eV, or −17 for K 3p, Pu 6d and S 3p. A shell may have gaps between its marks, so its centre is a mean and needn't be a level. Weight in a distant band can pull a mark far out, and the centre too.", "In reality the 5f states of Pu are much changed by spin–orbit coupling and by correlation, which are left out, so their figures are only a rough guide.", "Densities of states are of both spins, and are converged to about 5%, except beside narrow peaks and in dips. Those at the Fermi level are averaged over about 0.1 eV, so beside a steep edge they take in its tail.", "The empty d shell of K isn't projected on, though those of Ca, Sr and Ba are. So the other atoms' figures take in part of that weight, and can read up to about a fifth higher than they would beside one of those three.", "The rest of the states lies in shells that aren't named, such as most elements' outer s, or in no orbital, as between the atoms. Most metals' empty p shells aren't projected on, so their neighbours' counts and shares take in part of that weight.", "The d shell of Pu is wide enough to take in part of the neighbours' states, so its weight in the filled states and at the Fermi level can be too high.", "The remaining notes are on the crystal's structure and ground state.", "A partly filled 5f shell has several states in r²SCAN, and a calculation can end in one that is up to 0.1 eV per atom above the lowest, with another gap and another ranking of the magnetic orders. In our tests, r²SCAN's volumes for metals with moments on plutonium ran from 6% too small to 10% too large.", "The ground state's moments on plutonium are the spins alone, without the orbital moments that spin–orbit coupling brings. The real moments on plutonium, and their order, may be quite different, and in many such metals they vanish.", "DFT can miss strong correlation in the 5f bands of plutonium, so the real states at the Fermi level may be quite different.", "Without a U, r²SCAN can turn an insulating sulfide or selenide with moments into a metal, as r²SCAN did GaV₄S₈ in our tests, though most such metals had no gap in HSE06 either.", "r²SCAN can give a metal moments that are too large, or that the real one lacks, and can choose the wrong order."], "caution": "The crystal's structure or ground state is in some doubt; see the notes after the results.", "values": {"filled_shells": {"K 3p": {"electrons_per_atom": 6.0, "centre_eV": -14.37, "lower_mark_eV": -14.5, "upper_mark_eV": -14.0}, "Ni 3d": {"electrons_per_atom": 8.7, "centre_eV": -1.82, "lower_mark_eV": -4.1, "upper_mark_eV": -0.5}, "Pu 6d": {"electrons_per_atom": 2.1, "centre_eV": null, "lower_mark_eV": null, "upper_mark_eV": -1.4}, "Pu 5f": {"electrons_per_atom": 5.3, "centre_eV": -0.89, "lower_mark_eV": -2.3, "upper_mark_eV": -0.3}, "S 3p": {"electrons_per_atom": 4.6, "centre_eV": -3.63, "lower_mark_eV": -5.0, "upper_mark_eV": -1.9}}, "states_at_the_fermi_level_per_eV_per_atom": 0.34, "mean_states_per_eV_per_atom_in_ranges_from_the_fermi_level": {"−1.5 to 0 eV": 1.31, "−0.3 to 0 eV": 0.69, "0 to 0.3 eV": 0.26, "0 to 1.5 eV": 0.44}, "shares_at_the_fermi_level_percent": {"Ni 3d": 42, "Pu 5f": 38, "S 3p": 9, "Pu 6d": 7, "the rest": 3}, "states_at_the_fermi_level_per_eV_per_atom_of_its_element": {"Ni 3d": 1.14, "Pu 6d": 0.098, "Pu 5f": 0.52, "S 3p": 0.065}}, "structure": {"cell": {"a": 3.998, "b": 13.777, "c": 13.634}, "sites": [["K", "4c", 0, 0.1052, 0.25], ["Ni", "4c", 0, 0.8389, 0.25], ["Pu", "8f", 0, 0.3657, 0.0592], ["S", "4a", 0, 0, 0], ["S", "4c", 0, 0.422, 0.25], ["S", "8f", 0, 0.2603, 0.616]], "relaxed_in": "r²SCAN", "starting_structure": "a calculated one from the Alexandria database"}, "ground_state": {"method": "r²SCAN", "program": "our DFT code", "energy_above_hull_meV_per_atom": 10, "magnetic_order": "ferrimagnetic", "kind_of_order_is_decided_in_this_method": false}, "notes_on_the_results": {"notes": ["Part of Pu 6d lies far down, among the s bands, which pull its lower mark down to −13.2 eV, and can pull its centre too, which comes out at −5.19 eV, so neither is given as a value.", "Within 1.5 eV of the Fermi level the density of states, per eV and atom and averaged over about 0.1 eV, is highest (1.85) at −1.25 eV. It stays above half of that from −1.68 to −0.23 eV, which reaches beyond those 1.5 eV. Within 1.5 eV of the Fermi level it is lowest (0.15) at the upper end of that range.", "The remaining notes are on the crystal's structure and ground state.", "The magnetic order is undecided, since the lowest states are too close to rank with confidence.", "Spin–orbit coupling takes the ground state's density of states at the Fermi level from 0.34 to 0.46 per eV per atom."]}, "run_times": {"this_property": ["Our DFT code, r²SCAN single point with density of states (16 atoms, 243 k-points, 1,445-point k-mesh for the density of states, spin-polarised): 6.0 min on 16 vCPUs (Intel Xeon)."]}}